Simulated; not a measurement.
{"formula": "C2H6N2O", "space_group": "P2_12_12_1", "property": "spin–orbit splittings at the band edges", "method": {"name": "r²SCAN with spin–orbit coupling", "program": "dft", "known_error": "In our tests on 11 semiconductors with no atom heavier than tellurium, r²SCAN's split-off energies were typically 5% under the measured ones (in Carrier and Wei, arXiv:cond-mat/0403409), while its gaps are usually too narrow, and its spin splittings have had only one test against measurement (Sakano et al., arXiv:1205.3005)."}, "notes": ["The bands, and so the gap, were made self-consistent with spin–orbit coupling, with no atom moved.", "The remaining notes are on the crystal's structure and ground state.", "In a crystal of molecules, the gap in r²SCAN+rVV10 was typically 35 to 45% narrower than by G₀W₀ in our tests."], "values": {"r²SCAN_gap_without_the_coupling_eV": 5.64, "r²SCAN_gap_with_the_coupling_eV": 5.64, "valence_top_at": "Γ", "conduction_bottom_at": "Γ", "valence_spin_splitting_meV": 0, "valence_spin_splitting_coefficient_α_eV_Å": "under 0.05", "conduction_spin_splitting_meV": 0, "conduction_spin_splitting_coefficient_α_eV_Å": "under 0.05"}, "structure": {"cell": {"a": 6.594, "b": 6.527, "c": 8.564}, "sites": [["C", "4a", 0.1381, 0.1541, 0.3169], ["C", "4a", 0.1878, 0.5173, 0.8323], ["H", "4a", 0.0151, 0.1941, 0.2366], ["H", "4a", 0.0637, 0.2349, 0.8707], ["H", "4a", 0.0818, 0.0409, 0.3995], ["H", "4a", 0.1527, 0.3594, 0.5119], ["H", "4a", 0.2103, 0.3365, 0.026], ["H", "4a", 0.2375, 0.9148, 0.7514], ["O", "4a", 0.125, 0.5355, 0.6944], ["N", "4a", 0.1556, 0.3452, 0.9156], ["N", "4a", 0.209, 0.3306, 0.4036]], "relaxed_in": "r²SCAN+rVV10", "starting_structure": "a measured one from the Crystallography Open Database"}, "ground_state": {"method": "r²SCAN+rVV10", "program": "dft", "energy_above_hull_meV_per_atom": 66, "magnetic_order": "none"}, "notes_on_the_results": {"notes": ["Without the coupling, neither edge is a threefold level that lies clear of the other bands, so no split-off energy is given.", "Spins at the valence edge: the band's two branches lie within 1 meV of each other. Near Γ they have no splitting that is linear in k, or one with a coefficient under 0.05 eV Å.", "Spins at the conduction edge: the band's two branches lie within 1 meV of each other. Near Γ they have no splitting that is linear in k, or one with a coefficient under 0.05 eV Å.", "The remaining notes are on the crystal's structure and ground state.", "Its volume ends 5% smaller than in the measured structure from which it began. The calculation leaves out thermal and zero-point expansion."]}, "run_times": {"this_property": ["r²SCAN single point (44 atoms, 36 k-points): 16 s on 4 vCPUs (Intel Xeon).", "r²SCAN single point (44 atoms, 96 k-points): 6 s on 16 vCPUs (AMD EPYC).", "r²SCAN single point with band energies (44 atoms, 36 k-points, bands at 66 k-points): 13 s on 16 vCPUs (Intel Xeon).", "r²SCAN single point with band energies (44 atoms, 36 k-points, bands at 4 k-points): 12 s on 4 vCPUs (Intel Xeon).", "r²SCAN+SOC single point with band energies (44 atoms, 36 k-points, with a search for the band edges over many further k-points): 2.0 min on 16 vCPUs (Intel Xeon).", "Together these used 38 vCPU-minutes."]}}